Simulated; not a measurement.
{"formula": "CaLa3Co", "space_group": "Pm-3m", "property": "a calculation that gave no result", "of": {"calculation": "the spins' linear response", "settings": {"transition": "Néel", "functional": "r2SCAN"}}, "method": {"name": "the spins' linear response, for the crystal as relaxed in r²SCAN", "program": "dft"}, "notes": ["The remaining notes are on the crystal's structure and ground state.", "r²SCAN puts the magnetic metals Cr, Fe and Co too low in energy beside many of their compounds, so one that has been made can seem unstable, most of all where that element is among its competing phases.", "r²SCAN can give a metal moments that are too large, or that the real one lacks, and can choose the wrong order."], "structure": {"cell": {"a": 5.589}, "sites": [["Ca", "1a", 0, 0, 0], ["La", "3c", 0, 0.5, 0.5], ["Co", "1b", 0.5, 0.5, 0.5]], "relaxed_in": "r²SCAN", "starting_structure": "a calculated one from the Alexandria database"}, "ground_state": {"method": "r²SCAN", "program": "dft", "energy_above_hull_meV_per_atom": 73, "magnetic_order": "antiferromagnetic"}, "notes_on_the_results": {"notes": ["The calculation in r²SCAN gave no ordering temperature. The response couldn't be completed, as happens where a moment dies on the finer mesh or the state is unstable, so there are no values."]}, "run_times": {"this_calculation": ["r²SCAN single point (10 atoms, 4×4×4 k-mesh, spin-polarised, light settings): 13 s on 4 vCPUs (AMD EPYC).", "r²SCAN single point with exchange couplings, stopped by an error (10 atoms, 7×7×7 k-mesh, spin-polarised): 31 s on 16 vCPUs (AMD EPYC).", "Together these used 9.1 vCPU-minutes."]}}